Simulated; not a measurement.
{"formula": "SrY2Se4", "space_group": "Cmcm", "property": "effective masses", "method": {"name": "r²SCAN+rVV10 without spin–orbit coupling or phonons, as the bare bands' conductivity masses, averaged over each edge's carriers at 300 K", "program": "The DFT code and BoltzTraP2 26.3.1", "known_error": "In our tests against HSE06 with spin–orbit coupling, r²SCAN's mean masses were 8% off for the electrons of 12 semiconductors and 13% off for the holes of nine, which were mostly too light."}, "notes": ["A carrier's mass is the harmonic mean over directions.", "The distance to the next band is the least at one k-point, among the states within 0.1 eV of the edge.", "Coordinates of k are in the reciprocal axes of the conventional cell.", "The remaining notes are on the crystal's structure and ground state.", "The gap in r²SCAN+rVV10 is typically 20 to 30% too narrow, by our tests."], "caution": "The crystal's structure or ground state is in some doubt; see the notes after the results.", "values": {"electron_mass_mₑ": 0.52, "electron_masses_by_direction_mₑ": {"along a": 0.28, "along b": 0.72, "along c": 1.4}, "electron_density_of_states_mass_mₑ": 0.64, "effective_density_of_conduction_states_at_300_K_per_cm3": 1.3e+19, "conduction_bottom_at": "zone-boundary point k = (0, 1, 0)", "distance_to_the_next_conduction_band_eV": 0.07, "hole_mass_mₑ": 0.84, "hole_masses_by_direction_mₑ": {"along c": 0.4, "along b": 1.5, "along a": 2.5}, "hole_density_of_states_mass_mₑ": 1.1, "effective_density_of_valence_states_at_300_K_per_cm3": 2.9e+19, "valence_top_at": "Γ", "distance_to_the_next_valence_band_eV": 0.03}, "structure": {"cell": {"a": 4.111, "b": 13.48, "c": 13.97}, "sites": [["Sr", "4c", 0, 0.1124, 0.25], ["Y", "8f", 0, 0.3655, 0.0687], ["Se", "4a", 0, 0, 0], ["Se", "4c", 0, 0.4478, 0.25], ["Se", "8f", 0, 0.2712, 0.616]], "relaxed_in": "r²SCAN+rVV10", "starting_structure": "a calculated one from the Alexandria database"}, "ground_state": {"method": "r²SCAN+rVV10", "program": "dft", "energy_above_hull_meV_per_atom": 13, "magnetic_order": "none"}, "notes_on_the_results": {"notes": ["The remaining notes are on the crystal's structure and ground state.", "The crystal lies 13 meV per atom above another structure of this formula, one from the Materials Project in space group Pnma."]}, "run_times": {"this_property": ["r²SCAN+rVV10 single point with band energies, 6 runs (14 atoms, 24 k-points): from 11 s (bands at 40 k-points) to 32 s (bands at 245 k-points) on 16 vCPUs (AMD EPYC), summing to 2.2 min.", "BoltzTraP2, band interpolation and Boltzmann transport (14 atoms, 6 bands, 521 irreducible k-points): 20 s on 4 vCPUs (AMD EPYC).", "Together these used 37 vCPU-minutes."]}}